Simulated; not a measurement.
{"property": "capture of carriers at a defect's level", "host": "rock-salt MgO", "formula": "MgO", "space_group": "Fm-3m", "defect": "Pt on a site of Mg", "symbol": "Pt_Mg", "level": "(+1/0)", "series": ["Capture at the levels of Pt_Mg in rock-salt MgO", "Capture at the (+1/0) level of Pt_Mg in rock-salt MgO, alone and with a neighbouring defect", "Capture at the (+1/0) level of defects on a site of Mg in rock-salt MgO", "Capture at the (+1/0) level of Pt on a cation's site, in several hosts"], "method": "Every value is calculated by DFT, and not measured, in our plane-wave PAW DFT code. Each is under its method's name: the screened hybrid HSE06; DD-r²SCAN, which is r²SCAN with a share of 1/ε∞ = 0.333 of unscreened exact exchange; the middle-range hybrid HISS; or plain r²SCAN, whose gap is too narrow. The cell has 160 sites, on r²SCAN's lattice, with one mean-value k-point and smooth cutoffs centred on 510 eV (HSE06 and HISS) and 570 eV (DD-r²SCAN and r²SCAN). Each charge's start came from a search of many sites, shapes and spins in r²SCAN and HSE06. HSE06 relaxed those starts. To find two states that a downhill path joins, one charge's structure is then given the other charge and relaxed. Each method relaxed both states at those spins, and followed each along the line through the minima, with closed shells kept unpolarised. Lower electronic states were searched for at both minima's structures, and not at the other points. The points take a looser SCF tolerance than the default, which moved a test's energy by under 0.2 meV. Where the carrier leaves its orbital on the defect, the difference of the two curves is extended as a straight line. Levels have Kumagai and Oba's correction (Phys. Rev. B 89, 195205), and count from that method's own band edges. The ions beyond the cell are added, as a second vibration that a point charge displaces, to the relaxation energies, Huang–Rhys factors, light, barriers and cross-sections. Cross-sections follow Alkauskas, Yan and Van de Walle (Phys. Rev. B 90, 075202), on each method's anharmonic curves. All take HSE06's electron–phonon coupling with the bands within 26 meV of the edge, uncorrected for the cell's charge, and a point charge's Sommerfeld factor at HSE06's harmonic mean mass. That analysis is by our own code. There is no spin–orbit coupling, dispersion term, vibrational entropy or narrowing of the gap by vibrations.", "lab_check": {"result": "This kind missed most of the marks that were set before it was compared with measurements. Only its levels passed. The figures are HSE06's, mostly for Si, Ge and GaN, and no gate oxide or silicon nitride was checked.", "levels": "Passed in HSE06 and DD-r²SCAN, and missed in the other two. 55 of 57 were found, and missed by 0.13 eV on average (10% of the gap), and by up to 0.67. DD-r²SCAN's missed by 0.13, HISS's by 0.18 and r²SCAN's by 0.28. Differences within a host missed by 0.14 eV, which is 90% of their mean size, though those over 0.2 eV had the right sign in 93% of pairs. The only three in oxides (Ga₂O₃ and ZnO) were all about 0.4 eV too shallow (34 to 71% of their depth). HSE06's gaps of GaN and AlN are 8% too narrow, and the other hybrids' 5 to 16% too wide. Oxides' gaps may be further off.", "relaxation_energies": "Missed. 20 were too large by 0.17 eV on average (53% of the measured mean), as an offset and not a factor, and the other hybrids' were larger still. In GaN about 0.07 eV of that comes from how the measured ones are defined. Changes within a host were good to 28%, and those over 0.1 eV had the right sign in 96% of pairs. Ten phonon energies were 37% too low, largely as they leave out the ions beyond the cell.", "light": "Missed. All 16 energies were too low, by 0.45 eV on average (17%; DD-r²SCAN's missed by 12% and HISS's by 11%) and by up to 1.3 in ZnO, though changes over 0.2 eV within a host all had the right sign. Ten widths in GaN were within 11% on average, but their order was unreliable.", "cross_sections": "Missed badly. 30 of 44 got a value. The 16 that release under three times their relaxation energy were off by a median factor of 10, and by up to 10⁵. The other 14 were off by a median factor of about 6,000, and by up to 10¹⁰ or more, nearly all too low, as were all 7 at attractive centres.", "barriers": "Missed. The cross-sections' own had a value for only 11, which missed by 0.02 eV on average, or as much as their size. Of the 16 classical barriers on the curves, 8 were under 0.1 eV, and the rest were 0.12 to 2.3 eV. So a high barrier or a small cross-section here doesn't show that the real capture is slow."}, "known_error": "A random sample, of 69 levels of 25 defects, was repeated in HSE06 in a cell about twice as large, at one k-point. In gaps over 2 eV the levels moved by 0.3% of the gap on average, the relaxation energies by 1.5% of their mean and the barriers by 5% of theirs. In narrower gaps those were 1.3%, 7% and 27%, the last mostly in a few cases. Cross-sections typically moved under twofold, but at worst by over 10⁵ (in Ge). By the later, fuller set of those repeats, about one in nine distances between the minima, and one in seven Huang–Rhys factors, moved by 10% or more. Searching 26 crossings in all coordinates changed their barriers by about 20% of their mean, and lowered 5 by over 0.1 eV. In a small cell, VASP's HSE06 repeated 172 sums of the two relaxation energies to 0.3% of their mean in the wider gaps, and to 0.5% in the narrower. In one more it ended in another electronic state, and was 55% higher. A barrier that rests on an extended curve is rough. Searching 47 defects again, with three times the random moves, found a state that was over 0.1 eV lower at 5 of their 154 stable charges (3%), all in oxides.", "definitions": "Q is the mass-weighted distance along the straight line from the higher charge's minimum (x = 0) to the lower's (x = 1). A charge's relaxation energy is its energy at the other's structure above its own minimum. Its phonon energy is from the cell's curvature along Q about that minimum, and its Huang–Rhys factor counts the phonons in its relaxation. A barrier on the curves is the least classical energy at which the two states meet, with the carrier at its band's edge. Tunnelling or a crossing off the line can make a real activation energy far lower, and a repulsive centre's field adds to it. Marcus's is (released − λ)²/4λ, for the mean relaxation energy λ, where the two are within twofold. A capture is inverted if it releases more than the final charge's relaxation energy. Light's energies are vertical ones, between the level and that band's edge. They're given where they lie in the gap and both charges keep the carrier on the defect, and don't show that it glows. A width is at half height, for a Gaussian. It takes one vibration along the line for all those in the cell, and so is narrower than they would give wherever soft and stiff ones both take part. A cross-section is for direct capture by many phonons alone, into one final structure, and is the coefficient over √(3kT/m), with the density-of-states mass. It leaves out capture through excited or hydrogen-like states, other vibrations, Auger capture and light, so a real one can be far larger. The carrier is taken to be in its band, though many oxides trap holes by themselves. A host's atom between the sites, with an empty site beside it, has sometimes just swung aside by about 1 Å, with its bonds whole. A small v is a vacancy.", "notes_with_values_in_HSE06_unless_they_name_another_method": ["Some of these results are doubtful; see the notes after them."], "band_gap_eV": {"HSE06": 6.54, "DD-r²SCAN": 8.62, "HISS": 7.81, "r²SCAN": 5.69}, "level_above_valence_band_eV": {"HSE06": 3.31, "DD-r²SCAN": 4.14, "HISS": 3.87, "r²SCAN": 2.56}, "distance_between_the_minima_u½Å": {"HSE06": 1.63, "DD-r²SCAN": 1.67, "HISS": 1.66, "r²SCAN": 1.59}, "longest_move_of_an_atom_Å": {"HSE06": 0.17, "DD-r²SCAN": 0.17, "HISS": 0.17, "r²SCAN": 0.16}, "part_of_each_relaxation_energy_from_ions_beyond_the_cell_eV": 0.42, "states": [{"charge": 1, "net_spin_μB": 1, "structure_in_HSE06": "One Pt lies on a 6-fold site of Mg, with 6 O at 2.06 to 2.26 Å.", "relaxation_energy_eV": {"HSE06": 1.6, "DD-r²SCAN": 1.74, "HISS": 1.75, "r²SCAN": 1.48}, "phonon_energy_meV": {"HSE06": 66, "DD-r²SCAN": 68, "HISS": 69, "r²SCAN": 64}, "Huang_Rhys_factor": {"HSE06": 23.0, "DD-r²SCAN": 24.0, "HISS": 24.0, "r²SCAN": 21.0}}, {"charge": 0, "net_spin_μB": 2, "structure_in_HSE06": "One Pt lies on a 6-fold site of Mg, with 6 O at 2.23 Å.", "relaxation_energy_eV": {"HSE06": 1.76, "DD-r²SCAN": 1.9, "HISS": 1.91, "r²SCAN": 1.65}, "phonon_energy_meV": {"HSE06": 63, "DD-r²SCAN": 65, "HISS": 65, "r²SCAN": 62}, "Huang_Rhys_factor": {"HSE06": 26.0, "DD-r²SCAN": 28.0, "HISS": 28.0, "r²SCAN": 25.0}}], "electron_capture": {"reaction": "Pt_Mg(+1) + e⁻ → Pt_Mg(0)", "centre": "attractive", "energy_released_eV": {"HSE06": 3.23, "DD-r²SCAN": 4.48, "HISS": 3.94, "r²SCAN": 3.13}, "Marcus's_barrier_eV": {"HSE06": 0.36, "DD-r²SCAN": 0.97, "HISS": 0.61, "r²SCAN": 0.39}, "emitted_light_eV": {"HSE06": 1.47, "DD-r²SCAN": 2.58, "HISS": 2.03, "r²SCAN": 1.48}, "its_width_at_0_K_eV": {"HSE06": 0.85, "DD-r²SCAN": 0.89, "HISS": 0.9, "r²SCAN": 0.82}, "absorbed_light_that_frees_the_carrier_eV": {"HSE06": 4.83, "DD-r²SCAN": 6.22, "HISS": 5.69, "r²SCAN": 4.61}, "doubts_on_the_cross_section": "The coupling along the line is very weak, as it is where symmetry forbids it, so other vibrations, or a band just past the edge, may carry the capture. An attractive centre often captures much faster through its hydrogen-like states.", "direct_multiphonon_cross_section_at_300_K_cm²": {"HSE06": 4.7e-20, "DD-r²SCAN": 1.2e-23, "HISS": 1.5e-21, "r²SCAN": 3.4e-20}, "its_range_among_the_hybrids_in_decades": 3.6, "in_HSE06": {"coupling_eV_per_u½Å": 0.003, "coupling_taken_at": "Pt_Mg(+1)", "Sommerfeld_factor_at_300_K": 9.9, "coefficient_at_300_K_cm³_per_s": 9.2e-13, "cross_section_cm²": {"150 K": 5.5e-20, "450 K": 6.8e-20}, "its_activation_energy_near_300_K_eV": 0.01}}, "hole_capture": {"reaction": "Pt_Mg(0) + h⁺ → Pt_Mg(+1)", "centre": "neutral", "energy_released_eV": {"HSE06": 3.31, "DD-r²SCAN": 4.14, "HISS": 3.87, "r²SCAN": 2.56}, "barrier_rests_on_an_extended_curve_in": "HSE06, DD-r²SCAN, HISS and r²SCAN", "Marcus's_barrier_eV": {"HSE06": 0.39, "DD-r²SCAN": 0.74, "HISS": 0.57, "r²SCAN": 0.16}, "emitted_light_eV": {"HSE06": 1.71, "DD-r²SCAN": 2.41, "HISS": 2.12, "r²SCAN": 1.08}, "absorbed_light_that_frees_the_carrier_eV": {"HSE06": 5.07, "DD-r²SCAN": 6.04, "HISS": 5.78, "r²SCAN": 4.21}, "doubts_on_the_cross_section": "The coupling along the line is very weak, as it is where symmetry forbids it, so other vibrations, or a band just past the edge, may carry the capture.", "direct_multiphonon_cross_section_at_300_K_cm²": {"HSE06": 1.2e-23, "DD-r²SCAN": "under 1e-24", "HISS": "under 1e-24", "r²SCAN": 1.2e-21}, "in_HSE06": {"coupling_eV_per_u½Å": 0.0001, "coupling_taken_at": "Pt_Mg(+1)", "Sommerfeld_factor_at_300_K": 1.0, "coefficient_at_300_K_cm³_per_s": 9.5e-17, "cross_section_cm²": {"150 K": 8e-24, "450 K": 3.1e-23}, "its_activation_energy_near_300_K_eV": 0.04}}, "agreement_between_methods": {"the_level_lies": {"in the gap's upper half": "HSE06", "in the gap's lower half": "DD-r²SCAN, HISS and r²SCAN"}, "the_lower_barrier_on_the_curves_is": {"the electron's": "HSE06 and HISS", "neither, within 0.05 eV or both too high": "DD-r²SCAN", "the hole's": "r²SCAN"}, "the_electron's_capture_is": {"inverted": "HSE06, DD-r²SCAN, HISS and r²SCAN"}, "the_hole's_capture_is": {"inverted": "HSE06, DD-r²SCAN, HISS and r²SCAN"}, "range_of_λ_among_the_hybrids_as_percent_of_its_mean": 8}, "atoms_in_HSE06": {"orbital_that_takes_the_carrier": "By Löwdin's projections at x = 0.5 and one k-point, which can make like atoms differ, it has 53% on Pt1 (mostly d), 10% on O2 (mostly p), 10% on O1 (mostly p), 10% on O3 (mostly p) and 10% on O4 (mostly p), and 0% on the half of the atoms that is furthest from the defect.", "bonds_and_near_distances_that_change_most_Å_from_+1_to_0": ["O2–Pt1 2.060 → 2.228", "O1–Pt1 2.060 → 2.229", "O4–Pt1 2.061 → 2.228", "O3–Pt1 2.060 → 2.228", "Mg2–O3 2.182 → 2.018", "Mg1–O4 2.182 → 2.018"], "columns": "atom | place at x = 0, in Å from the defect's middle | move to x = 1, in Å | moments at x = 0 and 1, in μB | Bader charges likewise", "nearest_atoms": ["Pt1 | 0.00 0.00 0.00 | 0.00 0.00 0.00 | 0.59 1.31 | 1.16 0.78", "O1 | 0.00 -2.06 0.00 | 0.00 -0.17 0.00 | 0.01 0.10 | -1.49 -1.59", "O2 | 0.00 2.06 0.00 | 0.00 0.17 0.00 | 0.01 0.10 | -1.49 -1.59", "O3 | 2.06 0.00 0.00 | 0.17 0.00 0.00 | 0.01 0.10 | -1.49 -1.59", "O4 | -2.06 0.00 0.00 | -0.17 0.00 0.00 | 0.01 0.10 | -1.49 -1.59", "O5 | 0.00 0.00 -2.26 | 0.00 0.00 0.03 | 0.15 0.10 | -1.57 -1.59", "O6 | 0.00 0.00 2.26 | 0.00 0.00 -0.03 | 0.15 0.10 | -1.57 -1.59", "Mg1 | -4.24 0.00 0.00 | 0.00 0.00 0.00 | 0.00 0.01 | 1.74 1.74", "Mg2 | 4.24 0.00 0.00 | 0.00 0.00 0.00 | 0.00 0.01 | 1.74 1.74"]}, "curves_in_HSE06": {"columns": "x | Q in u½Å | the cell's energy in eV above its own minimum, of Pt_Mg(+1) | of Pt_Mg(0). Brackets mark a point that the curve leaves out, as one charge's electrons are changing their state there or before it, and a dash one that wasn't obtained.", "points": ["-1.22 | -1.99 | 2.631 | –", "-0.93 | -1.51 | 1.426 | (4.823)", "-0.63 | -1.03 | 0.622 | 3.783", "-0.33 | -0.53 | 0.158 | 2.436", "0.00 | 0.00 | 0.000 | 1.341", "0.25 | 0.41 | 0.083 | 0.739", "0.50 | 0.81 | 0.319 | 0.322", "0.75 | 1.22 | 0.694 | 0.079", "1.00 | 1.63 | (1.179) | 0.000", "1.33 | 2.16 | (1.702) | 0.136", "1.70 | 2.76 | – | 0.600", "2.06 | 3.35 | – | 1.409", "2.43 | 3.96 | – | 2.618"]}, "host_crystal": {"primitive_cell_Å": ["2.1019 -2.1019 0.0000", "-2.1019 0.0000 -2.1019", "2.1019 2.1019 0.0000"], "supercell_matrix": [[1, 4, 5], [-1, -2, 3], [3, -2, -1]], "nearest_image_Å": 12.6, "means_over_directions_in_r²SCAN": {"optical_permittivity": 3.01, "static_permittivity": 9.8, "mean_longitudinal_optical_phonon_meV": 89}, "masses_of_one_band_and_valley_in_HSE06": {"electron": {"density_of_states": 0.36, "harmonic_mean": 0.36}, "hole": {"density_of_states": 2.3, "harmonic_mean": 0.86}}}, "notes_on_the_results": {"notes_with_values_in_HSE06_unless_they_name_another_method": ["At the other charge's structure Pt_Mg(0) has a lower electronic state than the one whose values are given: by 0.07 eV in HSE06 (net spin 0 μB) and 0.06 eV in HISS (net spin 0 μB).", "In HSE06, DD-r²SCAN, HISS and r²SCAN the carrier changes its orbital on the defect between the minima. The curves keep to one orbital, so barriers beyond that change are less sure."]}, "run_times": ["HSE06 relaxation and search for lower electronic states in our DFT code, 3 runs (160 atoms): 20 to 27 s each on one H100.", "HSE06 in our DFT code: both charges' relaxations, the points of both curves, and the searches for lower electronic states (160 atoms): 204 s on one H100.", "HSE06 relaxation of the perfect supercell, and band edges in the primitive cell, in our DFT code (160 atoms): 14 s on one H200.", "HSE06 electron–phonon couplings with the band edges in our DFT code (160 atoms): 79 s on one H100.", "DD-r²SCAN in our DFT code: both charges' relaxations, the points of both curves, and the searches for lower electronic states (160 atoms): 327 s on one H100.", "DD-r²SCAN relaxation of the perfect supercell, and band edges in the primitive cell, in our DFT code (160 atoms): 14 s on one H100.", "HISS in our DFT code: both charges' relaxations, the points of both curves, and the searches for lower electronic states (160 atoms): 261 s on one H100.", "HISS relaxation of the perfect supercell, and band edges in the primitive cell, in our DFT code (160 atoms): 35 s on one H200.", "r²SCAN in our DFT code: both charges' relaxations, the points of both curves, and the searches for lower electronic states (160 atoms): 1,035 s on 32 vCPUs (AMD EPYC 9755).", "r²SCAN relaxation of the perfect supercell, and band edges in the primitive cell, in our DFT code (160 atoms): 18 s on 32 vCPUs (AMD EPYC 9755)."]}